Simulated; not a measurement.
{"series": "A free film of monoclinic (P2₁/c) Hf0.5Zr0.5O2 with (-111) faces, 6 layers of cations thick, at its crystal's own lattice, bare, doped with 1 × (2 Y for Hf and 1 O vacancy) in the cell", "what_changes": "the cell, in which a larger one dilutes the dopants", "about": "These values are gathered from the members' own records, and the series may have further members that aren't given here. A pair of members is compared in the methods that have both. The methods disagree on it if two put it in opposite orders, each by more than any stated margin, and it's otherwise too close to tell if one is within that margin. Signs are counted likewise. A percentage is null where the mean size is within the margin. Agreement between methods doesn't show that they're right.", "quantities": [{"quantity": "the segregation energy from the middle to the top layer, in eV for each atom of the first-named dopant", "methods_and_checks": ["Single points, in VASP unless another code is named, on r²SCAN+rVV10 structures that the learned potential PET-MAD searched, at 0 K with static nuclei. One-shot HSE06 is HSE06's energy and levels on r²SCAN+rVV10's orbitals, without self-consistency. Each member is in the lowest form that was found to keep its phase and its dopants' depth, and their sites in those needn't be alike. r²SCAN+rVV10's segregation energies, against 4 estimated from annealed surfaces (Y in ZrO2 and Al2O3, Ca in MgO and Mg in Al2O3): 143% off on average (our mark is 50%), and 3 are too large in size; 4 of 4 have the right sign. This missed our marks. Their trends across dopants, and the solution energies, are unchecked. A search with twice the effort, from another seed, found a lower form, by over 0.05 eV a cell, in 3 of 35 of the dopants' depths that keep their phase. The largest gain was 1.05 eV a cell, or 70% of their mean solution energy."], "members": [{"member": "1×1", "note": "Its record lists doubts. With the dopants in the second layer, the O vacancy has ended at or partly at the top face, so the values there include its own segregation.", "r²SCAN+rVV10": -1.122, "r²SCAN": -1.085, "PBEsol": -1.032, "LDA": -1.073, "one-shot HSE06": -1.061}, {"member": "2×1", "note": "Its record lists doubts. With the dopants in the second layer, the O vacancy has ended at or partly at the top face, so the values there include its own segregation.", "r²SCAN+rVV10": -1.234, "r²SCAN": -1.154, "PBEsol": -1.095, "LDA": -1.175, "one-shot HSE06": -1.1}], "agreement": {"margin": 0.03, "all methods": {"on_each_member's_sign": {"agree": 2, "disagree": 0}, "on_each_pair's_order": {"agree": 1, "disagree": 0}}, "r²SCAN against r²SCAN+rVV10": {"on_each_member's_sign": {"agree": 2, "disagree": 0}, "on_each_pair's_order": {"agree": 1, "disagree": 0}, "mean_difference": 0.0585, "mean_absolute_difference_as_percent_of_the_mean_size": 5.0, "mean_absolute_difference_in_changes_between_members_as_percent_of_their_mean_size": 38.4}, "PBEsol against r²SCAN+rVV10": {"on_each_member's_sign": {"agree": 2, "disagree": 0}, "on_each_pair's_order": {"agree": 1, "disagree": 0}, "mean_difference": 0.115, "mean_absolute_difference_as_percent_of_the_mean_size": 9.7, "mean_absolute_difference_in_changes_between_members_as_percent_of_their_mean_size": 43.7}, "LDA against r²SCAN+rVV10": {"on_each_member's_sign": {"agree": 2, "disagree": 0}, "on_each_pair's_order": {"agree": 1, "disagree": 0}, "mean_difference": 0.054, "mean_absolute_difference_as_percent_of_the_mean_size": 4.6, "mean_absolute_difference_in_changes_between_members_as_percent_of_their_mean_size": 8.9}, "one-shot HSE06 against r²SCAN+rVV10": {"on_each_member's_sign": {"agree": 2, "disagree": 0}, "on_each_pair's_order": {"agree": 1, "disagree": 0}, "mean_difference": 0.0975, "mean_absolute_difference_as_percent_of_the_mean_size": 8.3, "mean_absolute_difference_in_changes_between_members_as_percent_of_their_mean_size": 65.2}}}, {"quantity": "the segregation energy from the middle to the second layer, in eV for each atom of the first-named dopant", "methods_and_checks": ["Single points, in VASP unless another code is named, on r²SCAN+rVV10 structures that the learned potential PET-MAD searched, at 0 K with static nuclei. One-shot HSE06 is HSE06's energy and levels on r²SCAN+rVV10's orbitals, without self-consistency. Each member is in the lowest form that was found to keep its phase and its dopants' depth, and their sites in those needn't be alike. r²SCAN+rVV10's segregation energies, against 4 estimated from annealed surfaces (Y in ZrO2 and Al2O3, Ca in MgO and Mg in Al2O3): 143% off on average (our mark is 50%), and 3 are too large in size; 4 of 4 have the right sign. This missed our marks. Their trends across dopants, and the solution energies, are unchecked. A search with twice the effort, from another seed, found a lower form, by over 0.05 eV a cell, in 3 of 35 of the dopants' depths that keep their phase. The largest gain was 1.05 eV a cell, or 70% of their mean solution energy."], "members": [{"member": "1×1", "note": "Its record lists doubts. With the dopants in the second layer, the O vacancy has ended at or partly at the top face, so the values there include its own segregation.", "r²SCAN+rVV10": -0.533, "r²SCAN": -0.503, "PBEsol": -0.507, "LDA": -0.587, "one-shot HSE06": -0.512}, {"member": "2×1", "note": "Its record lists doubts. With the dopants in the second layer, the O vacancy has ended at or partly at the top face, so the values there include its own segregation.", "r²SCAN+rVV10": -0.344, "r²SCAN": -0.288, "PBEsol": -0.272, "LDA": -0.338, "one-shot HSE06": -0.268}], "agreement": {"margin": 0.03, "all methods": {"on_each_member's_sign": {"agree": 2, "disagree": 0}, "on_each_pair's_order": {"agree": 1, "disagree": 0}}, "r²SCAN against r²SCAN+rVV10": {"on_each_member's_sign": {"agree": 2, "disagree": 0}, "on_each_pair's_order": {"agree": 1, "disagree": 0}, "mean_difference": 0.043, "mean_absolute_difference_as_percent_of_the_mean_size": 9.8, "mean_absolute_difference_in_changes_between_members_as_percent_of_their_mean_size": 13.8}, "PBEsol against r²SCAN+rVV10": {"on_each_member's_sign": {"agree": 2, "disagree": 0}, "on_each_pair's_order": {"agree": 1, "disagree": 0}, "mean_difference": 0.049, "mean_absolute_difference_as_percent_of_the_mean_size": 11.2, "mean_absolute_difference_in_changes_between_members_as_percent_of_their_mean_size": 24.3}, "LDA against r²SCAN+rVV10": {"on_each_member's_sign": {"agree": 2, "disagree": 0}, "on_each_pair's_order": {"agree": 1, "disagree": 0}, "mean_difference": -0.024, "mean_absolute_difference_as_percent_of_the_mean_size": 6.8, "mean_absolute_difference_in_changes_between_members_as_percent_of_their_mean_size": 31.7}, "one-shot HSE06 against r²SCAN+rVV10": {"on_each_member's_sign": {"agree": 2, "disagree": 0}, "on_each_pair's_order": {"agree": 1, "disagree": 0}, "mean_difference": 0.0485, "mean_absolute_difference_as_percent_of_the_mean_size": 11.1, "mean_absolute_difference_in_changes_between_members_as_percent_of_their_mean_size": 29.1}}}, {"quantity": "the segregation energy from the second to the top layer, in eV for each atom of the first-named dopant", "methods_and_checks": ["Single points, in VASP unless another code is named, on r²SCAN+rVV10 structures that the learned potential PET-MAD searched, at 0 K with static nuclei. One-shot HSE06 is HSE06's energy and levels on r²SCAN+rVV10's orbitals, without self-consistency. Each member is in the lowest form that was found to keep its phase and its dopants' depth, and their sites in those needn't be alike. r²SCAN+rVV10's segregation energies, against 4 estimated from annealed surfaces (Y in ZrO2 and Al2O3, Ca in MgO and Mg in Al2O3): 143% off on average (our mark is 50%), and 3 are too large in size; 4 of 4 have the right sign. This missed our marks. Their trends across dopants, and the solution energies, are unchecked. A search with twice the effort, from another seed, found a lower form, by over 0.05 eV a cell, in 3 of 35 of the dopants' depths that keep their phase. The largest gain was 1.05 eV a cell, or 70% of their mean solution energy."], "members": [{"member": "1×1", "note": "Its record lists doubts. With the dopants in the second layer, the O vacancy has ended at or partly at the top face, so the values there include its own segregation.", "r²SCAN+rVV10": -0.59, "r²SCAN": -0.581, "PBEsol": -0.525, "LDA": -0.486, "one-shot HSE06": -0.549}, {"member": "2×1", "note": "Its record lists doubts. With the dopants in the second layer, the O vacancy has ended at or partly at the top face, so the values there include its own segregation.", "r²SCAN+rVV10": -0.89, "r²SCAN": -0.865, "PBEsol": -0.823, "LDA": -0.837, "one-shot HSE06": -0.832}], "agreement": {"margin": 0.03, "all methods": {"on_each_member's_sign": {"agree": 2, "disagree": 0}, "on_each_pair's_order": {"agree": 1, "disagree": 0}}, "r²SCAN against r²SCAN+rVV10": {"on_each_member's_sign": {"agree": 2, "disagree": 0}, "on_each_pair's_order": {"agree": 1, "disagree": 0}, "mean_difference": 0.017, "mean_absolute_difference_as_percent_of_the_mean_size": 2.3, "mean_absolute_difference_in_changes_between_members_as_percent_of_their_mean_size": 5.3}, "PBEsol against r²SCAN+rVV10": {"on_each_member's_sign": {"agree": 2, "disagree": 0}, "on_each_pair's_order": {"agree": 1, "disagree": 0}, "mean_difference": 0.066, "mean_absolute_difference_as_percent_of_the_mean_size": 8.9, "mean_absolute_difference_in_changes_between_members_as_percent_of_their_mean_size": 0.7}, "LDA against r²SCAN+rVV10": {"on_each_member's_sign": {"agree": 2, "disagree": 0}, "on_each_pair's_order": {"agree": 1, "disagree": 0}, "mean_difference": 0.0785, "mean_absolute_difference_as_percent_of_the_mean_size": 10.6, "mean_absolute_difference_in_changes_between_members_as_percent_of_their_mean_size": 17.0}, "one-shot HSE06 against r²SCAN+rVV10": {"on_each_member's_sign": {"agree": 2, "disagree": 0}, "on_each_pair's_order": {"agree": 1, "disagree": 0}, "mean_difference": 0.0495, "mean_absolute_difference_as_percent_of_the_mean_size": 6.7, "mean_absolute_difference_in_changes_between_members_as_percent_of_their_mean_size": 5.7}}}, {"quantity": "the solution energy in the middle, against the dopants' and the host's own compounds, in eV for each atom of the first-named dopant", "methods_and_checks": ["Single points, in VASP unless another code is named, on r²SCAN+rVV10 structures that the learned potential PET-MAD searched, at 0 K with static nuclei. One-shot HSE06 is HSE06's energy and levels on r²SCAN+rVV10's orbitals, without self-consistency. Each member is in the lowest form that was found to keep its phase and its dopants' depth, and their sites in those needn't be alike. r²SCAN+rVV10's segregation energies, against 4 estimated from annealed surfaces (Y in ZrO2 and Al2O3, Ca in MgO and Mg in Al2O3): 143% off on average (our mark is 50%), and 3 are too large in size; 4 of 4 have the right sign. This missed our marks. Their trends across dopants, and the solution energies, are unchecked. A search with twice the effort, from another seed, found a lower form, by over 0.05 eV a cell, in 3 of 35 of the dopants' depths that keep their phase. The largest gain was 1.05 eV a cell, or 70% of their mean solution energy."], "members": [{"member": "1×1", "note": "Its record lists doubts. With the dopants in the second layer, the O vacancy has ended at or partly at the top face, so the values there include its own segregation.", "r²SCAN+rVV10": 0.749, "r²SCAN": 0.757, "PBEsol": 0.698, "LDA": 0.667, "one-shot HSE06": 0.728}, {"member": "2×1", "note": "Its record lists doubts. With the dopants in the second layer, the O vacancy has ended at or partly at the top face, so the values there include its own segregation.", "r²SCAN+rVV10": 0.797, "r²SCAN": 0.771, "PBEsol": 0.697, "LDA": 0.687, "one-shot HSE06": 0.714}], "agreement": {"margin": 0.03, "all methods": {"on_each_member's_sign": {"agree": 2, "disagree": 0}, "on_each_pair's_order": {"agree": 0, "disagree": 0, "too_close_to_tell": 1}}, "r²SCAN against r²SCAN+rVV10": {"on_each_member's_sign": {"agree": 2, "disagree": 0}, "on_each_pair's_order": {"agree": 0, "disagree": 0, "too_close_to_tell": 1}, "mean_difference": -0.009, "mean_absolute_difference_as_percent_of_the_mean_size": 2.2, "mean_absolute_difference_in_changes_between_members_as_percent_of_their_mean_size": 70.8}, "PBEsol against r²SCAN+rVV10": {"on_each_member's_sign": {"agree": 2, "disagree": 0}, "on_each_pair's_order": {"agree": 0, "disagree": 0, "too_close_to_tell": 1}, "mean_difference": -0.0755, "mean_absolute_difference_as_percent_of_the_mean_size": 9.8, "mean_absolute_difference_in_changes_between_members_as_percent_of_their_mean_size": 102.1}, "LDA against r²SCAN+rVV10": {"on_each_member's_sign": {"agree": 2, "disagree": 0}, "on_each_pair's_order": {"agree": 0, "disagree": 0, "too_close_to_tell": 1}, "mean_difference": -0.096, "mean_absolute_difference_as_percent_of_the_mean_size": 12.4, "mean_absolute_difference_in_changes_between_members_as_percent_of_their_mean_size": 58.3}, "one-shot HSE06 against r²SCAN+rVV10": {"on_each_member's_sign": {"agree": 2, "disagree": 0}, "on_each_pair's_order": {"agree": 0, "disagree": 0, "too_close_to_tell": 1}, "mean_difference": -0.052, "mean_absolute_difference_as_percent_of_the_mean_size": 6.7, "mean_absolute_difference_in_changes_between_members_as_percent_of_their_mean_size": 129.2}}}, {"quantity": "the solution energy in the top layer, against the dopants' and the host's own compounds, in eV for each atom of the first-named dopant", "methods_and_checks": ["Single points, in VASP unless another code is named, on r²SCAN+rVV10 structures that the learned potential PET-MAD searched, at 0 K with static nuclei. One-shot HSE06 is HSE06's energy and levels on r²SCAN+rVV10's orbitals, without self-consistency. Each member is in the lowest form that was found to keep its phase and its dopants' depth, and their sites in those needn't be alike. r²SCAN+rVV10's segregation energies, against 4 estimated from annealed surfaces (Y in ZrO2 and Al2O3, Ca in MgO and Mg in Al2O3): 143% off on average (our mark is 50%), and 3 are too large in size; 4 of 4 have the right sign. This missed our marks. Their trends across dopants, and the solution energies, are unchecked. A search with twice the effort, from another seed, found a lower form, by over 0.05 eV a cell, in 3 of 35 of the dopants' depths that keep their phase. The largest gain was 1.05 eV a cell, or 70% of their mean solution energy."], "members": [{"member": "1×1", "note": "Its record lists doubts. With the dopants in the second layer, the O vacancy has ended at or partly at the top face, so the values there include its own segregation.", "r²SCAN+rVV10": -0.374, "r²SCAN": -0.328, "PBEsol": -0.333, "LDA": -0.405, "one-shot HSE06": -0.333}, {"member": "2×1", "note": "Its record lists doubts. With the dopants in the second layer, the O vacancy has ended at or partly at the top face, so the values there include its own segregation.", "r²SCAN+rVV10": -0.437, "r²SCAN": -0.383, "PBEsol": -0.398, "LDA": -0.488, "one-shot HSE06": -0.386}], "agreement": {"margin": 0.03, "all methods": {"on_each_member's_sign": {"agree": 2, "disagree": 0}, "on_each_pair's_order": {"agree": 1, "disagree": 0}}, "r²SCAN against r²SCAN+rVV10": {"on_each_member's_sign": {"agree": 2, "disagree": 0}, "on_each_pair's_order": {"agree": 1, "disagree": 0}, "mean_difference": 0.05, "mean_absolute_difference_as_percent_of_the_mean_size": 12.3, "mean_absolute_difference_in_changes_between_members_as_percent_of_their_mean_size": 12.7}, "PBEsol against r²SCAN+rVV10": {"on_each_member's_sign": {"agree": 2, "disagree": 0}, "on_each_pair's_order": {"agree": 1, "disagree": 0}, "mean_difference": 0.04, "mean_absolute_difference_as_percent_of_the_mean_size": 9.9, "mean_absolute_difference_in_changes_between_members_as_percent_of_their_mean_size": 3.2}, "LDA against r²SCAN+rVV10": {"on_each_member's_sign": {"agree": 2, "disagree": 0}, "on_each_pair's_order": {"agree": 1, "disagree": 0}, "mean_difference": -0.041, "mean_absolute_difference_as_percent_of_the_mean_size": 10.1, "mean_absolute_difference_in_changes_between_members_as_percent_of_their_mean_size": 31.7}, "one-shot HSE06 against r²SCAN+rVV10": {"on_each_member's_sign": {"agree": 2, "disagree": 0}, "on_each_pair's_order": {"agree": 1, "disagree": 0}, "mean_difference": 0.046, "mean_absolute_difference_as_percent_of_the_mean_size": 11.3, "mean_absolute_difference_in_changes_between_members_as_percent_of_their_mean_size": 15.9}}}, {"quantity": "the change in the top's vacuum level over the bottom's, with the dopants in the top layer, in eV", "methods_and_checks": ["Single points, in VASP unless another code is named, on r²SCAN+rVV10 structures that the learned potential PET-MAD searched, at 0 K with static nuclei. One-shot HSE06 is HSE06's energy and levels on r²SCAN+rVV10's orbitals, without self-consistency. Each member is in the lowest form that was found to keep its phase and its dopants' depth, and their sites in those needn't be alike. It hasn't been checked against measurements. A search with twice the effort, from another seed, found a lower form, by over 0.05 eV a cell, in 3 of 35 of the dopants' depths that keep their phase. The largest gain was 1.05 eV a cell, or 70% of their mean solution energy. A doped film often has several nearly tied forms, and which is lowest can change the vacuum's step by 1 eV, or as much as its whole size."], "members": [{"member": "1×1", "note": "Its record lists doubts. With the dopants in the second layer, the O vacancy has ended at or partly at the top face, so the values there include its own segregation.", "r²SCAN+rVV10": -1.11, "r²SCAN": -1.11, "PBEsol": -1.07, "LDA": -1.07}, {"member": "2×1", "note": "Its record lists doubts. With the dopants in the second layer, the O vacancy has ended at or partly at the top face, so the values there include its own segregation.", "r²SCAN+rVV10": -0.53, "r²SCAN": -0.53, "PBEsol": -0.51, "LDA": -0.51}], "agreement": {"margin": 0.05, "all methods": {"on_each_member's_sign": {"agree": 2, "disagree": 0}, "on_each_pair's_order": {"agree": 1, "disagree": 0}}, "r²SCAN against r²SCAN+rVV10": {"on_each_member's_sign": {"agree": 2, "disagree": 0}, "on_each_pair's_order": {"agree": 1, "disagree": 0}, "mean_difference": 0.0, "mean_absolute_difference_as_percent_of_the_mean_size": 0.0, "mean_absolute_difference_in_changes_between_members_as_percent_of_their_mean_size": 0.0}, "PBEsol against r²SCAN+rVV10": {"on_each_member's_sign": {"agree": 2, "disagree": 0}, "on_each_pair's_order": {"agree": 1, "disagree": 0}, "mean_difference": 0.03, "mean_absolute_difference_as_percent_of_the_mean_size": 3.7, "mean_absolute_difference_in_changes_between_members_as_percent_of_their_mean_size": 3.4}, "LDA against r²SCAN+rVV10": {"on_each_member's_sign": {"agree": 2, "disagree": 0}, "on_each_pair's_order": {"agree": 1, "disagree": 0}, "mean_difference": 0.03, "mean_absolute_difference_as_percent_of_the_mean_size": 3.7, "mean_absolute_difference_in_changes_between_members_as_percent_of_their_mean_size": 3.4}}}]}